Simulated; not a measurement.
{"formula": "In5Sn7", "space_group": "Pmm2", "property": "plasma frequency and Fermi velocity", "method": {"name": "r²SCAN", "program": "The DFT code and BoltzTraP2 26.3.1", "known_error": "In our tests on 28 metals, its plasma frequencies missed the measured ones by 13% in the median and were mostly too high, most of all in the magnets Fe and FeSn, at 1.7 and 2.6 times the measured."}, "notes": ["BoltzTraP2 interpolated the bands from 5247 irreducible k-points. The sums over the Fermi surface are at 300 K, without spin–orbit coupling. The plasma frequency is Drude's, unscreened. All electrons are taken to have one mean free path λ, which isn't calculated. Correlations that make electrons heavier are left out.", "The remaining notes are on the crystal's structure and ground state.", "r²SCAN puts grey tin, the reference for Sn, about 0.1 eV per atom too far below white tin, the metal (against the real difference in Mehl et al., arXiv:2010.07168). So a metal's formation energy can be about 0.1 eV too high for each Sn atom, as our fit to measured intermetallics also finds, with a wide scatter. That changes its energy above the hull only where elemental Sn is a competing phase."], "caution": "The crystal's structure or ground state is in some doubt; see the notes after the results.", "values": {"plasma_frequency_eV": 7.37, "rms_fermi_velocity_1e5_m_per_s": 10.7, "resistivity_times_mean_free_path_1e-16_ohm_m2": 10.3, "lowest_plasma_frequency_eV": 6.66, "highest_plasma_frequency_eV": 7.97, "resistivity_times_mean_free_path_along_best_axis_1e-16_ohm_m2": 8.7, "resistivity_times_mean_free_path_along_worst_axis_1e-16_ohm_m2": 12.7}, "structure": {"cell": {"a": 3.549, "b": 10.749, "c": 8.473}, "sites": [["In", "1a", 0, 0, 0], ["In", "2g", 0, 0.3398, 0.4932], ["In", "2h", 0.5, 0.1626, 0.7377], ["Sn", "1a", 0, 0, 0.4823], ["Sn", "1d", 0.5, 0.5, 0.2303], ["Sn", "1d", 0.5, 0.5, 0.7487], ["Sn", "2g", 0, 0.3298, 0.9888], ["Sn", "2h", 0.5, 0.1723, 0.2464]], "relaxed_in": "r²SCAN", "starting_structure": "a calculated one from the Alexandria database"}, "ground_state": {"method": "r²SCAN", "program": "dft", "energy_above_hull_meV_per_atom": 139, "magnetic_order": "none"}, "notes_on_the_results": {"notes": ["The plasma frequency is 7.97 eV along a, 7.42 along b and 6.66 along c, with a root mean square of 7.37. On their own k-mesh, these sums have 0.49 states per eV and atom at the Fermi level.", "The resistivity times λ is 8.70 × 10⁻¹⁶ Ω m² along a, 10.3 along b and 12.7 along c, with a harmonic mean of 10.3.", "The remaining notes are on the crystal's structure and ground state.", "The crystal's relaxation moved far from the starting structure."]}, "run_times": {"this_property": ["r²SCAN single point with band energies, 15 runs (12 atoms, 144 k-points): from 16 s (bands at 50 k-points) to 98 s (bands at 1,312 k-points) on 16 vCPUs (AMD EPYC), summing to 14 min.", "BoltzTraP2, band interpolation and Boltzmann transport, 5 runs (12 atoms): from 23 s (12 bands, 126 irreducible k-points) to 63 s (14 bands, 1,928 irreducible k-points) on 4 vCPUs, summing to 3.1 min.", "BoltzTraP2, band interpolation and Boltzmann transport (12 atoms, 14 bands, 5,247 irreducible k-points): 3.1 min on 32 vCPUs (AMD EPYC).", "Together these used 5.6 vCPU-hours."]}}